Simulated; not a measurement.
{"formula": "Cu6Zn5Ga", "space_group": "Cmmm", "property": "optical response and colour of a metal", "method": {"name": "r²SCAN", "program": "dft", "known_error": "In our tests on 21 metals, its reflectance near 633 nm missed the measured one by 4 percentage points in the median, but by 19 to 28 in copper, TiN and AuAl₂, and in an earlier test by 38 in VN."}, "notes": ["The spectrum is that of independent particles, without local fields or spin–orbit coupling. The free electrons' damping isn't calculated, but taken as 0.1 eV. The transitions between bands are smeared by 0.1 eV, and their lifetimes, which would smooth peaks and dips, are left out.", "A reflectance is a flat surface's at normal incidence, and the colour is that of its mirror reflection in daylight. They and ε are means over polarisations. The film is free-standing and has that mean ε, and the sunlight is AM1.5G. The sphere is far smaller than the wavelength, and a value for a range is a mean over photon energy. The dip is the lowest clear local minimum from 390 to 750 nm, and its place is only rough.", "r²SCAN puts the filled d bands of Cu too high, so any transitions from them begin too low, in a true metal by some tenths of an eV.", "The lowest plasmon is taken as the first energy at which ε₁ rises through zero with an ε₂ under 2, or under 5 if that zero is sharp. The strongest peak of energy loss can lie far higher. Over 8 eV ε₁ often grazes zero, so the plasmon can be many eV wide, and another zero could have counted. Its energy hasn't been tested against measurement."], "values": {"unscreened_plasma_energy_of_free_electrons_eV": 8.92, "least_unscreened_plasma_energy_over_polarisations_eV": 8.74, "polarisation_of_plasmon_and_onset": "none, as they are those of the mean ε", "lowest_plasmon_eV": 13.75, "interband_onset_eV": null, "reflectance_percent": {"450 nm": 52, "550 nm": 45, "633 nm": 76, "650 nm": 82}, "permittivity_at_633_nm": {"ε1": -8.7, "ε2": 4.4}, "dip_in_reflectance": {"wavelength_nm": 540, "reflectance_percent": 45}, "interband_ε2": {"0.5 eV": 30, "0.75 eV": 7.1, "1 eV": 2.9, "1.25 eV": 1.6, "1.5 eV": 1.1, "2 eV": 3.9, "3 eV": 14, "5 eV": 5.4}, "plasmonic_quality_−ε1/ε2_at_633_nm": 2.0, "colour_CIELAB": {"L*": 77, "a*": 17, "b*": 0, "C*": 17}, "sunlight_absorbed_by_an_opaque_piece_percent": 21, "daylight_through_a_10_nm_film_percent": 44, "width_of_hyperbolic_range_eV": 0.0, "absorption_of_a_small_sphere_in_water_um2_per_um3": {"400 to 700 nm": 22, "700 to 1350 nm": 0.79}, "mean_interband_ε2_from_800_to_2500_nm": 5.7}, "structure": {"cell": {"a": 4.14, "b": 12.425, "c": 5.845}, "sites": [["Cu", "4k", 0, 0, 0.2511], ["Cu", "8n", 0, 0.3339, 0.2489], ["Zn", "2b", 0.5, 0, 0], ["Zn", "4i", 0, 0.167, 0], ["Zn", "4j", 0, 0.1691, 0.5], ["Ga", "2c", 0.5, 0, 0.5]], "relaxed_in": "r²SCAN", "starting_structure": "a calculated one from the Alexandria database"}, "ground_state": {"method": "r²SCAN", "program": "dft", "energy_above_hull_meV_per_atom": 13, "magnetic_order": "none"}, "notes_on_the_results": {"notes": ["The free electrons' plasma energy is 8.92 eV (9.2 along a, 8.7 along b and 8.9 along c). With the transitions between bands, the lowest plasmon lies at 13.75 eV, where the mean ε₁ rises through zero and ε₂, with the free electrons' part, is 0.98.", "Up to 8 eV, the mean ε₂ of the transitions between bands has a local peak of 14 at 3.0 eV. It is already over 1 at 0.3 eV, the lowest energy that is looked at, so no onset is given. A clear window, in which it stays under 1 just above the plasmon, is looked for only where the plasmon lies under 5 eV.", "At 633 nm, by axis, ε is −8.0 + 5.0i along a, −8.6 + 5.0i along b and −9.4 + 3.3i along c. Depending on the polarisation, it reflects 72% along a, 74% along b and 82% along c, a contrast of 11 points by the unrounded values.", "Between 0.5 and 5 eV, a small sphere of it in water absorbs with its most prominent peak at 2.10 eV, where its cross-section for each volume is 37 μm² per μm³ and ε is −4.5 + 4.5i for the polarisation that absorbs most. By 5 eV that cross-section has risen further, to 98. The sphere's plasmon needs ε₁ near −3.5 and a small ε₂.", "From 2.36 eV to 2.51 eV, ε₁ is negative for one polarisation and positive for another. But to count as hyperbolic it has to be larger in size than ε₂ in both, and no such range is 0.05 eV wide. Within that stretch it comes nearest at 2.44 eV, where ε is −1.2 + 13i along a, −1.6 + 12i along b and 0.18 + 12i along c."]}, "run_times": {"this_property": ["r²SCAN single point with independent-particle optics (12 atoms, 384 k-points, 145 bands, k·p interpolation between the k-points): 3.5 min on 4 vCPUs (AMD EPYC)."]}}